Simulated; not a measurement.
{"formula": "TmNi4Cd", "space_group": "F-43m", "property": "plasma frequency and Fermi velocity", "method": {"name": "r²SCAN", "program": "Our DFT code and BoltzTraP2 26.3.1", "known_error": "In our tests on 28 metals, its plasma frequencies missed the measured ones by 13% in the median and were mostly too high, most of all in the magnets Fe and FeSn, at 1.7 and 2.6 times the measured."}, "notes": ["BoltzTraP2 interpolated the bands from 220 irreducible k-points. The sums over the Fermi surface are at 300 K, without spin–orbit coupling. The plasma frequency is Drude's, unscreened. All electrons are taken to have one mean free path λ, which isn't calculated. Correlations that make electrons heavier are left out.", "The remaining notes are on the crystal's structure and ground state.", "Tm is calculated as trivalent, with its 4f electrons held in the core, so their moment and levels are left out. Its PAW file is pslibrary's, regenerated with an added f projector that was set by agreement with VASP."], "caution": "The crystal's structure or ground state is in some doubt; see the notes after the results.", "structure": {"cell": {"a": 6.914}, "sites": [["Tm", "4a", 0, 0, 0], ["Ni", "16e", 0.6241, 0.6241, 0.6241], ["Cd", "4c", 0.25, 0.25, 0.25]], "relaxed_in": "r²SCAN", "starting_structure": "a calculated one from the Materials Project"}, "values": {"plasma_frequency_eV": 3.77, "rms_fermi_velocity_1e5_m_per_s": 3.43, "resistivity_times_mean_free_path_1e-16_ohm_m2": 12.3}, "ground_state": {"method": "r²SCAN", "program": "our DFT code", "energy_above_hull_meV_per_atom": 0, "magnetic_order_without_4f_moments": "none", "kind_of_order_is_decided_in_this_method": false}, "notes_on_the_results": {"notes": ["On their own k-mesh, these sums have 0.63 states per eV and atom at the Fermi level.", "The remaining notes are on the crystal's structure and ground state.", "A rougher run with a net moment of 1 μB held in the primitive cell lay 6.0 meV per atom lower, so a state with moments probably lies lower."]}, "run_times": {"this_property": ["Our DFT code, r²SCAN single point with band energies, 5 runs (6 atoms, 8×8×8 k-mesh): from 11 s (bands at 45 k-points) to 29 s (bands at 320 k-points) on 4 vCPUs (AMD EPYC), summing to 99 s.", "BoltzTraP2, band interpolation and Boltzmann transport, 3 runs (6 atoms, 6 bands): from 3 s (45 irreducible k-points) to 6 s (220 irreducible k-points) on 4 vCPUs (AMD EPYC), summing to 14 s.", "Together these used 7.5 vCPU-minutes."]}}